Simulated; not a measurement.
{"formula": "RuPd4Al5", "space_group": "P4/mmm", "property": "orbital make-up of the electronic states", "method": {"name": "r²SCAN, with Löwdin's projections of the states", "program": "our DFT code", "known_error": "In our tests on 61 crystals, our DFT code and VASP agreed within 0.05 eV on a centre and 1 point on a share nine times in ten, but another choice of orbitals often changes a share by 10 to 60% of itself, and typically moves a centre by 0.1 eV, or by 0.3 for an early metal's d and 0.7 for a metal's p."}, "notes": ["Our DFT code projects the states on free atoms' orbitals, made orthogonal by Löwdin's method, and our own script averages over energy, so counts and shares are approximate.", "A shell's centre is the mean energy of the middle 80% of its filled states, over all its element's atoms, and its marks are the means around their 10% and 90% points. Its count includes its share of the bonds, so a formally empty shell has one too.", "Energies are from the Fermi level, and states are counted down to −12 eV, or −17 for Al 3p. A shell may have gaps between its marks, so its centre is a mean and needn't be a level. Weight in a distant band can pull a mark far out, and the centre too.", "Densities of states are of both spins, and are converged to about 5%, except beside narrow peaks and in dips. Those at the Fermi level are averaged over about 0.1 eV, so beside a steep edge they take in its tail.", "The rest of the states lies in shells that aren't named, such as most elements' outer s, or in no orbital, as between the atoms. Most metals' empty p shells aren't projected on, so their neighbours' counts and shares take in part of that weight."], "structure": {"cell": {"a": 3.042, "c": 15.118}, "sites": [["Ru", "1a", 0, 0, 0], ["Pd", "2g", 0, 0, 0.1974], ["Pd", "2g", 0, 0, 0.3966], ["Al", "1d", 0.5, 0.5, 0.5], ["Al", "2h", 0.5, 0.5, 0.0917], ["Al", "2h", 0.5, 0.5, 0.2979]], "relaxed_in": "r²SCAN", "starting_structure": "a calculated one from the Alexandria database"}, "values": {"filled_shells": {"Ru 4d": {"electrons_per_atom": 7.7, "centre_eV": -2.51, "lower_mark_eV": -5.3, "upper_mark_eV": -0.9}, "Pd 4d": {"electrons_per_atom": 9.4, "centre_eV": -4.12, "lower_mark_eV": -6.1, "upper_mark_eV": -2.3}, "Al 3p": {"electrons_per_atom": 2.1, "centre_eV": -4.31, "lower_mark_eV": -7.9, "upper_mark_eV": -0.8}}, "states_at_the_fermi_level_per_eV_per_atom": 0.25, "mean_states_per_eV_per_atom_in_ranges_from_the_fermi_level": {"−1.5 to 0 eV": 0.45, "−0.3 to 0 eV": 0.28, "0 to 0.3 eV": 0.25, "0 to 1.5 eV": 0.23}, "shares_at_the_fermi_level_percent": {"Al 3p": 44, "Pd 4d": 28, "Ru 4d": 11, "the rest": 17}, "states_at_the_fermi_level_per_eV_per_atom_of_its_element": {"Ru 4d": 0.29, "Pd 4d": 0.18, "Al 3p": 0.22}}, "ground_state": {"method": "r²SCAN", "program": "our DFT code", "energy_above_hull_meV_per_atom": 27, "magnetic_order": "none"}, "notes_on_the_results": {"notes": ["Within 1.5 eV of the Fermi level the density of states, per eV and atom and averaged over about 0.1 eV, is highest (0.61) at −1.15 eV. Within 1.5 eV of the Fermi level it is lowest (0.18) at +1.30 eV."]}, "run_times": {"this_property": ["Our DFT code, r²SCAN single point with density of states (10 atoms, 432 k-points, 2,420-point k-mesh for the density of states): 13 s on 16 vCPUs (AMD EPYC)."]}}